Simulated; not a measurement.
{"material": "amorphous Ca₀.₆Al₀.₄O₁.₂ on 4H-SiC", "family": "amorphous insulators on GaN and silicon carbide", "design": {"channel": "4H-SiC", "host": "Ca", "guest": "Al", "share": 0.4, "nitrogen": 0}, "what": "one cell of amorphous Ca₀.₆Al₀.₄O₁.₂", "formula": "Al22Ca33O66", "method": "Quenched from the melt with the learned potential PET-MAD, which also gave the vibrations, and relaxed with its cell in r²SCAN (our DFT code). The gap with vibrations is from one snapshot, so its difference from the gap at rest is noisy. A gap is at Γ. It passes over one filled level for every 20 anions, and up to as many empty ones that are spread over fewer than ten atoms. Our DFT code is version 0.2.0, and VASP is version 6.6.1, in our patched build r10. PET-MAD gives forces in two ways, as the gradient of its energy and by a quicker direct prediction, which needn't agree with it. This cell was quenched with the gradient, and the glasses in the method's own check against measurements with the direct forces. The optical permittivity is from r²SCAN in VASP.", "check_against_measurements": {"summary": "Barriers for holes were compared with 18 photoemission values from three groups, mostly of simple oxides on GaN. A change of insulator within one group's values was 0.63 eV off, against 1.03 eV for predicting no change, but among the metal oxides alone it was hardly better than predicting no change. Barriers for electrons failed the same check (1.6 eV off, no better than no change), and oxynitrides, the interface's own dipole and the other properties are unchecked.", "properties": {"barrier for holes": {"bar": "missed, with an error in a change of 0.63 eV, where 0.5 was allowed and predicting no change gives 1.03", "least_change_taken_as_resolved": "0.65 eV"}}, "failed": {"barrier for electrons": "an error in a change of 1.63 eV, against a bar of 0.50 and 1.60 for predicting no change"}}, "known_limit": "Against 12 measured cases on GaN and SiC, ten of this method's conduction edges were within about 0.8 eV, as often high as low. MgO's was about 3 eV too low, and that of an oxide of Al and Ti 1.5 eV too high. So a change in the barrier for electrons between insulators was no better than predicting none.", "caveats": ["By our own rule, a cell is partly crystallised if its cations' strongest Bragg peak is over half a perfect crystal's. Glassy ones have 0.15 to 0.4 of it, and some lie between.", "The hybrid's gaps of these glasses can miss those of real films by about 2 eV either way. Silica's is 9.9 eV against a measured 8.9 (Afanas'ev and Stesmans, 2000), and MgO's barriers on GaN are 2.3 eV for holes and 0.1 for electrons, against a measured 1.2 and 2.8 (Supardan and colleagues, 2019)."], "quench_ps": 13.8, "partly_crystallised": false, "density_g_cm3": 2.806, "optical_permittivity_zz": 2.867, "gap_ev": {"r2scan": 3.546, "hse06": 4.534, "dielectric_dependent_pbe0": 6.134, "dielectric_dependent_pbe0_with_vibrations": 6.091}, "cations": {"Al": {"anions_around": 4.0, "median_bond_angstrom": 1.764}, "Ca": {"anions_around": 5.515, "median_bond_angstrom": 2.385}}, "largest_force_left_ev_angstrom": 0.029, "structure_from_learned_potential": {"lattice_angstrom": [[12.104, 0.0, 0.0], [0.0, 12.104, 0.0], [0.0, 0.0, 12.104]], "sites_fractional": [["O", 0.7214, 0.6959, 0.2452], ["O", 0.3703, 0.7863, 0.9204], ["O", 0.3616, 0.3177, 0.2772], ["O", 0.6836, 0.0625, 0.1553], ["O", 0.0725, 0.3792, 0.0825], ["O", 0.9233, 0.491, 0.91], ["O", 0.7964, 0.8853, 0.051], ["Ca", 0.7776, 0.2124, 0.2443], ["Ca", 0.9293, 0.3785, 0.4307], ["Ca", 0.1152, 0.2005, 0.9853], ["O", 0.5627, 0.4265, 0.2862], ["O", 0.7992, 0.0881, 0.3717], ["O", 0.3592, 0.7954, 0.3071], ["O", 0.7758, 0.3055, 0.8967], ["Al", 0.2743, 0.6778, 0.3469], ["O", 0.8843, 0.8199, 0.4203], ["Ca", 0.6601, 0.1637, 0.4686], ["Al", 0.4616, 0.6855, 0.9684], ["Ca", 0.8941, 0.5995, 0.7099], ["Ca", 0.7907, 0.9259, 0.2632], ["O", 0.254, 0.3349, 0.96], ["Ca", 0.5508, 0.7553, 0.2952], ["Ca", 0.758, 0.5021, 0.2211], ["Al", 0.0043, 0.6016, 0.9541], ["Ca", 0.4389, 0.272, 0.6017], ["Ca", 0.5873, 0.28, 0.94], ["Al", 0.3177, 0.1062, 0.8182], ["Ca", 0.4038, 0.8921, 0.0997], ["O", 0.3681, 0.2373, 0.7868], ["Al", 0.2636, 0.3377, 0.8153], ["Al", 0.3809, 0.8215, 0.4518], ["Al", 0.0462, 0.054, 0.7692], ["Ca", 0.9783, 0.8639, 0.0407], ["O", 0.1702, 0.0898, 0.8395], ["Ca", 0.7782, 0.6453, 0.4272], ["Ca", 0.4938, 0.9237, 0.8442], ["Al", 0.033, 0.8035, 0.7732], ["O", 0.1867, 0.8726, 0.0713], ["O", 0.0527, 0.2504, 0.5394], ["O", 0.3233, 0.9375, 0.5075], ["Ca", 0.0829, 0.4999, 0.2483], ["O", 0.7554, 0.3579, 0.3683], ["Al", 0.9597, 0.3042, 0.128], ["O", 0.9335, 0.1922, 0.035], ["O", 0.1761, 0.7964, 0.7609], ["Al", 0.5037, 0.2986, 0.2439], ["Ca", 0.7882, 0.966, 0.7734], ["O", 0.8202, 0.9565, 0.5931], ["O", 0.7044, 0.5124, 0.0073], ["Ca", 0.1921, 0.6912, 0.0987], ["Al", 0.372, 0.0469, 0.5845], ["O", 0.3176, 0.4535, 0.7489], ["Al", 0.1381, 0.1305, 0.5356], ["Al", 0.1868, 0.4478, 0.0225], ["O", 0.3638, 0.411, 0.5072], ["O", 0.6274, 0.8935, 0.7254], ["O", 0.6033, 0.9368, 0.3324], ["O", 0.9776, 0.9088, 0.22], ["Ca", 0.3542, 0.1737, 0.0925], ["O", 0.9741, 0.703, 0.8539], ["O", 0.5085, 0.0887, 0.5574], ["Al", 0.4415, 0.5057, 0.8004], ["Ca", 0.1923, 0.3744, 0.5766], ["O", 0.1802, 0.1402, 0.1432], ["O", 0.0001, 0.6694, 0.0837], ["O", 0.9915, 0.7876, 0.6357], ["Ca", 0.9413, 0.0193, 0.4485], ["Ca", 0.2305, 0.912, 0.9016], ["Al", 0.6293, 0.4109, 0.417], ["Ca", 0.4274, 0.5048, 0.1486], ["O", 0.4585, 0.6147, 0.708], ["O", 0.3586, 0.0047, 0.7242], ["O", 0.3689, 0.0506, 0.9426], ["O", 0.7284, 0.5689, 0.7675], ["Ca", 0.6209, 0.7121, 0.6983], ["O", 0.4361, 0.0432, 0.19], ["O", 0.5633, 0.432, 0.828], ["Al", 0.3171, 0.4224, 0.3699], ["O", 0.1475, 0.6783, 0.2832], ["Ca", 0.6844, 0.7371, 0.0597], ["O", 0.1717, 0.4073, 0.3835], ["O", 0.5037, 0.3012, 0.098], ["Ca", 0.6192, 0.9244, 0.5372], ["O", 0.5903, 0.68, 0.9006], ["O", 0.512, 0.7734, 0.4899], ["O", 0.5761, 0.9055, 0.0115], ["Ca", 0.4441, 0.5855, 0.5239], ["O", 0.1358, 0.3243, 0.7538], ["Ca", 0.9664, 0.3053, 0.7057], ["O", 0.932, 0.1424, 0.8044], ["O", 0.8813, 0.4383, 0.6114], ["Al", 0.5664, 0.0511, 0.2478], ["O", 0.7337, 0.0812, 0.9239], ["Ca", 0.6984, 0.4391, 0.6438], ["O", 0.9727, 0.2795, 0.2675], ["O", 0.5781, 0.1894, 0.3039], ["O", 0.12, 0.0717, 0.4031], ["O", 0.1473, 0.565, 0.9395], ["O", 0.279, 0.1634, 0.5653], ["O", 0.8349, 0.3746, 0.1121], ["O", 0.4857, 0.6938, 0.1118], ["O", 0.9982, 0.9307, 0.8346], ["Al", 0.6469, 0.5472, 0.8804], ["Al", 0.8685, 0.8226, 0.564], ["Ca", 0.1711, 0.8527, 0.5816], ["Al", 0.8449, 0.1777, 0.9203], ["O", 0.2463, 0.5132, 0.1345], ["Al", 0.817, 0.423, 0.9757], ["O", 0.6005, 0.3242, 0.533], ["O", 0.402, 0.5575, 0.9335], ["Ca", 0.2679, 0.6458, 0.8107], ["O", 0.3593, 0.5598, 0.3345], ["O", 0.914, 0.547, 0.3305], ["Ca", 0.1491, 0.9752, 0.2289], ["Ca", 0.1522, 0.2311, 0.301], ["Al", 0.6942, 0.9868, 0.0325], ["O", 0.2815, 0.7156, 0.4907], ["O", 0.7803, 0.7156, 0.5994], ["Ca", 0.9676, 0.7289, 0.274], ["O", 0.0793, 0.0315, 0.6288], ["O", 0.632, 0.5395, 0.485]]}, "structure_after_r2scan": {"lattice_angstrom": [[12.214, 0.088, 0.049], [0.088, 12.098, -0.025], [0.049, -0.025, 11.902]], "sites_fractional": [["O", 0.7184, 0.7004, 0.2404], ["O", 0.3636, 0.781, 0.9229], ["O", 0.3704, 0.3209, 0.2663], ["O", 0.6978, 0.0529, 0.1586], ["O", 0.0701, 0.381, 0.0782], ["O", 0.9292, 0.4854, 0.8971], ["O", 0.7915, 0.8857, 0.9854], ["Ca", 0.7813, 0.2183, 0.2469], ["Ca", 0.928, 0.3862, 0.4327], ["Ca", 0.1163, 0.1935, 0.9987], ["O", 0.5654, 0.4307, 0.2881], ["O", 0.8075, 0.1044, 0.3843], ["O", 0.3606, 0.7957, 0.3088], ["O", 0.7829, 0.3132, 0.8882], ["Al", 0.2742, 0.6794, 0.3443], ["O", 0.878, 0.8195, 0.4148], ["Ca", 0.652, 0.1561, 0.4703], ["Al", 0.4568, 0.6816, 0.9705], ["Ca", 0.8876, 0.6123, 0.6995], ["Ca", 0.8016, 0.9411, 0.2879], ["O", 0.253, 0.3269, 0.9635], ["Ca", 0.5519, 0.7707, 0.2886], ["Ca", 0.756, 0.5091, 0.2202], ["Al", 0.0096, 0.5964, 0.944], ["Ca", 0.4381, 0.2731, 0.6063], ["Ca", 0.5904, 0.2695, 0.9298], ["Al", 0.3198, 0.1005, 0.8316], ["Ca", 0.3943, 0.9033, 0.0998], ["O", 0.3734, 0.2276, 0.7945], ["Al", 0.2665, 0.3287, 0.8164], ["Al", 0.3821, 0.8168, 0.4569], ["Al", 0.0493, 0.0587, 0.7765], ["Ca", 0.9702, 0.8529, 0.0216], ["O", 0.1725, 0.0916, 0.8473], ["Ca", 0.772, 0.6519, 0.425], ["Ca", 0.4911, 0.9128, 0.8509], ["Al", 0.0364, 0.8038, 0.7655], ["O", 0.1769, 0.8709, 0.0666], ["O", 0.0625, 0.2323, 0.5147], ["O", 0.3275, 0.9331, 0.5174], ["Ca", 0.0837, 0.5036, 0.2462], ["O", 0.7591, 0.3687, 0.3681], ["Al", 0.9567, 0.3115, 0.1264], ["O", 0.9293, 0.1952, 0.0385], ["O", 0.1768, 0.791, 0.7478], ["Al", 0.5132, 0.3033, 0.2394], ["Ca", 0.7819, 0.947, 0.7902], ["O", 0.8172, 0.9643, 0.6008], ["O", 0.7143, 0.5298, 0.0018], ["Ca", 0.1918, 0.6913, 0.0915], ["Al", 0.3759, 0.042, 0.5955], ["O", 0.3274, 0.4381, 0.7467], ["Al", 0.1502, 0.1153, 0.5355], ["Al", 0.1873, 0.4451, 0.0193], ["O", 0.3597, 0.4038, 0.5023], ["O", 0.623, 0.8859, 0.7309], ["O", 0.612, 0.9502, 0.3466], ["O", 0.9607, 0.9022, 0.1976], ["Ca", 0.3539, 0.1789, 0.1081], ["O", 0.9773, 0.7023, 0.8473], ["O", 0.5096, 0.0863, 0.5699], ["Al", 0.443, 0.4989, 0.8017], ["Ca", 0.1887, 0.3594, 0.5715], ["O", 0.1795, 0.1358, 0.1571], ["O", 0.002, 0.6597, 0.0773], ["O", 0.987, 0.791, 0.6291], ["Ca", 0.9384, 0.0692, 0.4955], ["Ca", 0.2256, 0.9064, 0.8942], ["Al", 0.6321, 0.4125, 0.4205], ["Ca", 0.4249, 0.5055, 0.1479], ["O", 0.4515, 0.6091, 0.7071], ["O", 0.3597, 0.9982, 0.7359], ["O", 0.3634, 0.0423, 0.9579], ["O", 0.7265, 0.5726, 0.7607], ["Ca", 0.6118, 0.7061, 0.6852], ["O", 0.4456, 0.0456, 0.1949], ["O", 0.5698, 0.4326, 0.8272], ["Al", 0.3141, 0.418, 0.3635], ["O", 0.1474, 0.685, 0.2813], ["Ca", 0.6826, 0.7416, 0.0503], ["O", 0.1706, 0.4023, 0.3771], ["O", 0.515, 0.2998, 0.0918], ["Ca", 0.6181, 0.9216, 0.5461], ["O", 0.5819, 0.6826, 0.8959], ["O", 0.514, 0.7689, 0.4899], ["O", 0.5748, 0.9088, 0.0224], ["Ca", 0.441, 0.5767, 0.5191], ["O", 0.1398, 0.3213, 0.7518], ["Ca", 0.9634, 0.3409, 0.7586], ["O", 0.937, 0.1492, 0.8091], ["O", 0.8891, 0.4388, 0.619], ["Al", 0.5755, 0.0533, 0.2473], ["O", 0.7236, 0.0971, 0.9239], ["Ca", 0.7042, 0.4298, 0.6498], ["O", 0.9677, 0.2842, 0.2672], ["O", 0.5882, 0.1937, 0.2993], ["O", 0.1193, 0.0405, 0.4115], ["O", 0.1502, 0.5579, 0.9278], ["O", 0.2836, 0.1577, 0.5683], ["O", 0.8345, 0.3838, 0.1083], ["O", 0.4845, 0.6919, 0.1138], ["O", 0.0088, 0.93, 0.836], ["Al", 0.6461, 0.5527, 0.8764], ["Al", 0.8658, 0.8327, 0.5592], ["Ca", 0.1624, 0.8542, 0.5631], ["Al", 0.8431, 0.1809, 0.921], ["O", 0.2433, 0.5132, 0.1319], ["Al", 0.8179, 0.4312, 0.9708], ["O", 0.6013, 0.3214, 0.5346], ["O", 0.4022, 0.5522, 0.936], ["Ca", 0.2735, 0.6443, 0.7976], ["O", 0.3535, 0.5569, 0.3319], ["O", 0.9131, 0.5525, 0.3307], ["Ca", 0.1278, 0.968, 0.2257], ["Ca", 0.1333, 0.2224, 0.3162], ["Al", 0.6945, 0.9886, 0.0264], ["O", 0.2822, 0.7128, 0.4915], ["O", 0.7745, 0.7296, 0.5965], ["Ca", 0.9628, 0.7289, 0.2668], ["O", 0.0843, 0.0311, 0.6364], ["O", 0.634, 0.5386, 0.4957]]}, "run_times": ["r²SCAN and HSE06 on the channel's crystal in our DFT code (8 atoms): 8 s on 16 vCPUs (Intel Xeon).", "melt and quench of the insulator on the channel with PET-MAD, 10 runs (290 atoms): 707 to 3,096 s each on 16 vCPUs (AMD EPYC, Intel Xeon).", "r²SCAN relaxation of the stack in our DFT code, 10 runs (386 atoms): 170 to 411 s each on 16 vCPUs (AMD EPYC, Intel Xeon).", "melt, quench and vibrations of the glass with PET-MAD, on its energy's gradient, 6 runs (121 atoms): 2,101 to 5,324 s each on 4 vCPUs (AMD EPYC, Intel Xeon).", "r²SCAN relaxation of the glass in our DFT code, 6 runs (121 atoms): 118 to 195 s each on 16 vCPUs (AMD EPYC, Intel Xeon).", "levels of the glass in our DFT code, once with HSE06 and twice with dielectric-dependent PBE0, 6 runs (121 atoms): 244 to 466 s each on 16 vCPUs (AMD EPYC, Intel Xeon)."]}